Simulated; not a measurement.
{"formula": "RuP2", "space_group": "Pnnm", "property": "point defect", "of": {"defect": "C on P's site"}, "method": {"name": "r²SCAN supercell at one k-point, searched from several starting structures in PBEsol, corrected for its size, and set against HSE06's band edges", "program": "VASP 6.6.1, with our DFT code for the band edges and the permittivity, and pydefect 0.10.1 for the correction", "known_error": "Twenty-four acceptors' levels were 0.26 eV from measured ones on average, and mostly too deep; formation energies were 0.5 eV off for Schottky and Frenkel pairs, nearly all in halides, and a like calculation of neutral oxygen vacancies was 0.8 eV off."}, "notes": ["Charges from +3 to −1 were calculated, in a supercell of 48 atoms whose images lie 9.7 Å apart. There, at one mean-value k-point, away from Γ, VASP relaxed twelve defect structures with PBEsol, and then, with r²SCAN, the best at each charge that the defect held. A relaxation stops, often at its first step in the second functional, once it is predicted to gain under 4 meV more in the first or 8 meV in the second, and that gain is counted. One that runs out of steps may have up to 50 meV left. The size correction (after Kumagai and Oba) uses a static permittivity of 26 to 33 by axis."], "caution": "Some of these results are doubtful; see the notes after them.", "structure": {"cell": {"a": 5.116, "b": 5.902, "c": 2.896}, "sites": [["Ru", "2a", 0, 0, 0], ["P", "4g", 0.1628, 0.3736, 0]], "relaxed_in": "r²SCAN", "starting_structure": "a measured one from the Crystallography Open Database"}, "values": {"host_band_gap_eV": 1.06, "stable_charges": [1, -1], "further_charges_may_be_stable": true, "transition_levels": [{"charges": "+1/-1", "above_valence_band_eV": 0.71, "below_conduction_band_eV": 0.35}], "formation_energy_with_fermi_level_at_valence_band_top_eV": {"+3": 3.3, "+2": 2.75, "+1": 2.33, "-1": 3.74}, "formation_energy_with_fermi_level_in_mid_gap_eV": 2.86, "growth_for_these_energies": {"favours_the_defect": "most", "chemical_potentials_from_elements_at_0_K_eV": {"C": 0.0, "P": -0.81}, "in_equilibrium_with": ["elemental C", "solid RuP from the Materials Project"]}}, "ground_state": {"method": "r²SCAN", "program": "our DFT code", "energy_above_hull_meV_per_atom": 0, "magnetic_order": "none"}, "notes_on_the_results": {"notes": ["Aligned by the mean electrostatic potential, HSE06's valence-band top lies 0.35 eV below r²SCAN's, and its conduction-band bottom 0.07 eV above r²SCAN's, whose gap is 0.63 eV with the supercell's settings. Unless it is said below, a deep level stays put while those edges move, so its depth changes by that edge's shift.", "The level (+1/−1) is where those two charges cross, but the charge 0 may be stable between them, since not every starting structure settled in the search for a distortion that traps its electron. The charge of −1 may not be stable at all, since the state at a charge of 0 may lie lower.", "At a charge of −1, it has 1 P at 1.88 Å and 3 Ru at 2.29 to 2.33 Å, where P had 1 P at 2.24 Å and 3 Ru at 2.37 Å. At a charge of +1, it has 1 P at 1.82 Å and 2 Ru at 2.03 Å, where P had 1 P at 2.24 Å and 3 Ru at 2.37 Å (of which 1 Ru is now 3.22 Å away), and lies 0.8 Å off the site.", "Not every starting structure settled in the search for a distortion that traps an electron at a charge of +1, so a lower state at a charge of 0 may have been missed.", "These further numbers aren't settled. A state at a charge of 0 isn't counted, since a carrier might trap itself more deeply. If it is counted, then by r²SCAN's own states, at +3, +2, +1, 0 and −1, the metastable (+1/0) lies 0.31 eV below the conduction-band bottom.", "At a charge of +3 and +2, where it isn't stable, the last carriers may be the band's own, which only so small a cell holds near the defect. Only the nearest neighbours are listed, so longer bonds may be left out.", "The remaining notes are on the crystal's structure and ground state.", "At its size, the gap in r²SCAN is typically 20 to 40% too narrow, by our tests, and can be under half the real one."]}, "run_times": {"this_property": ["Our DFT code, r²SCAN single point (6 atoms, 108 k-points): 4 s on 4 vCPUs (AMD EPYC).", "Our DFT code, HSE06 single point with band energies (6 atoms, 250 k-points, bands at 5 k-points): 52 s on 16 vCPUs (AMD EPYC).", "Our DFT code, r²SCAN single point with band energies (6 atoms, 250 k-points, bands at 4 k-points): 5 s on 4 vCPUs (AMD EPYC).", "Our DFT code, r²SCAN DFPT Γ-point phonons, permittivity and Born charges with their ground state (6 atoms, 270 k-points, further k-points of its own for the field's response): 18 s on 16 vCPUs (AMD EPYC).", "pydefect, finite-size charge corrections, 13 runs: 2 to 5 s each on 4 vCPUs, summing to 34 s.", "Its runs, timed or not, include those on the perfect crystal, and any on an element, but not those behind its hull of competing phases."]}}